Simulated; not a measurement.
{"formula": "Ti7Sn3O20", "space_group": "Cmmm", "property": "large polarons", "method": {"name": "r²SCAN, by Fröhlich's model and Feynman's solution of it, from the band masses, the Born charges and the vibrations at Γ", "program": "dft", "known_error": "In our tests on six simple semiconductors and halides, the electrons' coupling lay within 20% of the value that follows from measurements in five (listed by Devreese, arXiv:cond-mat/0004497) and was half of it in CuCl (whose measured phonon we took from memory), and holes, edges of d or f bands and compounds of Pb, Bi or Po weren't tested."}, "notes": ["The values leave out spin–orbit coupling.", "The remaining notes are on the crystal's structure and ground state.", "The gap in r²SCAN is typically 20 to 30% too narrow, by our tests."], "structure": {"cell": {"a": 6.573, "b": 6.572, "c": 15.153}, "sites": [["Ti", "2a", 0, 0, 0], ["Ti", "4k", 0, 0, 0.4005], ["Ti", "4l", 0, 0.5, 0.0971], ["Ti", "4l", 0, 0.5, 0.2982], ["Sn", "2c", 0.5, 0, 0.5], ["Sn", "4k", 0, 0, 0.2], ["O", "4g", 0.3055, 0, 0], ["O", "4j", 0, 0.1879, 0.5], ["O", "8n", 0, 0.1994, 0.0951], ["O", "8n", 0, 0.2005, 0.3036], ["O", "8o", 0.2998, 0, 0.3956], ["O", "8o", 0.312, 0, 0.1984]], "relaxed_in": "r²SCAN", "starting_structure": "a calculated one from the Materials Project"}, "values": {"electron_frohlich_coupling": null, "electron_polaron_binding_meV": null, "electron_polaron_mass_m_e": null, "hole_frohlich_coupling": null, "hole_polaron_binding_meV": null, "hole_polaron_mass_m_e": null, "mean_longitudinal_polar_phonon_meV": null}, "ground_state": {"method": "r²SCAN", "program": "dft", "energy_above_hull_meV_per_atom": 37, "magnetic_order": "none"}, "notes_on_the_results": {"notes": ["A vibration at Γ is imaginary, at 78i cm⁻¹, so the crystal would distort. That vibration's kinetic energy is 87% Ti. The model can't be solved with that vibration. ε∞, which doesn't depend on the vibrations, is 5.93."]}, "run_times": {"this_property": ["r²SCAN DFPT Γ-point phonons, permittivity and Born charges with their ground state (30 atoms, 50 k-points, further k-points of its own for the field's response): 12 min on 4 vCPUs (Intel Xeon 6975P-C).", "r²SCAN single point with band energies (30 atoms, 32 k-points, bands at 56 k-points): 15 s on 16 vCPUs (Intel Xeon).", "Together these used 51 vCPU-minutes."]}}